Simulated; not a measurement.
{"formula": "YZrCo4", "space_group": "F-43m", "property": "electric field gradients and quadrupole couplings", "method": {"name": "r²SCAN", "program": "dft", "known_error": "In our tests on 74 crystals, none a known magnet or with a U, 83 quadrupole couplings lay typically 10% from the measured ones, but small ones can be far off, and in four salts with nearly degenerate d orbitals Fe's Mössbauer splittings were mostly 1.6 to 3 times too large."}, "notes": ["The gradients are for atoms at rest. Vzz is the tensor's principal value of largest size. A coupling is the size of eQVzz/h, for the isotope's tabulated quadrupole moment Q (Stone, IAEA, INDC(NDS)-0833, 2021).", "The gradients are those of the magnetic state, whose order, uneven filling of the orbitals or slight distortion can give a site a gradient or an asymmetry that the structure's symmetry forbids. Where it makes a site's atoms differ, the largest is given. An NQR line leaves out the hyperfine field of that order, which would split it.", "The remaining notes are on the crystal's structure and ground state.", "r²SCAN puts the magnetic metals Cr, Fe and Co too low in energy beside many of their compounds, so one that has been made can seem unstable, most of all where that element is among its competing phases.", "r²SCAN can give a metal moments that are too large, or that the real one lacks, and can choose the wrong order."], "values": {"sites": {"Y": {"Vzz_1e21_V_per_m2": 0.0}, "Zr": {"Vzz_1e21_V_per_m2": 0.0}, "Co": {"Vzz_1e21_V_per_m2": -4.46, "asymmetry": 0.0, "Vzz_axis": "along ⟨111⟩", "isotope": "59Co", "quadrupole_coupling_size_MHz": 45.3, "highest_NQR_line_MHz": 9.7}}}, "structure": {"cell": {"a": 7.047}, "sites": [["Y", "4a", 0, 0, 0], ["Zr", "4c", 0.25, 0.25, 0.25], ["Co", "16e", 0.6247, 0.6247, 0.6247]], "relaxed_in": "r²SCAN", "starting_structure": "a calculated one from the Alexandria database"}, "ground_state": {"method": "r²SCAN", "program": "dft", "energy_above_hull_meV_per_atom": 77, "magnetic_order": "ferrimagnetic"}, "notes_on_the_results": {"notes": ["Among the atoms of Co, Vzz lies along 4 different directions.", "By Löwdin's projections, Co's d orbitals hold 7.81 electrons, and dxy + dx²−y² − (dxz + dyz)/2 − dz² is +0.03, with z along the axis of Vzz. These counts move charge from anions to cations, so they compare only between sites with like neighbours, and to about 0.03 electron. A positive imbalance makes Vzz more positive, but uneven p orbitals, which aren't counted, often outweigh it."]}, "run_times": {"this_property": ["r²SCAN single point with electric field gradients (6 atoms, 17×17×17 k-mesh, spin-polarised): 39 s on 16 vCPUs (AMD EPYC).", "r²SCAN single point with electric field gradients (6 atoms, 13×13×13 k-mesh, spin-polarised): 53 s on 4 vCPUs (AMD EPYC).", "r²SCAN single point (6 atoms, 1,024 k-points, spin-polarised): 34 s on 4 vCPUs (AMD EPYC).", "Together these used 16 vCPU-minutes."]}}